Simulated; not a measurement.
{"material": "rutile TiO₂ with 1 Dy for Ti and 1 Ta for Ti in 8 formula units, in the lowest arrangement found, stress-free", "wanted": "its permittivity, soft modes and gap, as a capacitor's dielectric", "series": ["rutile TiO₂ with 1 M for Ti and 1 Ta for Ti in 8 formula units, in the lowest arrangement found, stress-free: M changes", "rutile TiO₂ with 1 Dy for Ti in 8 formula units, made neutral, in the lowest arrangement found, stress-free: what makes it neutral changes", "rutile TiO₂ with 1 Dy for Ti and 1 M for Ti in 8 formula units, in the lowest arrangement found, stress-free: M changes", "rutile TiO₂ with n times 1 Dy for Ti and 1 Ta for Ti, in the lowest arrangement found, stress-free: the share changes"], "method": "Plane-wave PAW DFT in VASP 6.6.1 (a patched build, r10), at 0 K and without spin, in a neutral periodic cell, Ti₆DyTaO₁₆. It has a cutoff of 600 eV, mostly the GW potentials, a correction for Pulay stress, and 16 k-points, moved a quarter of a step off Γ. The 4f shell of Dy is held in the core. The learned potential PET-MAD relaxed all 4 distinct arrangements of the added and missing atoms. It then searched for distortions from 37 shaken starts, and PBEsol relaxed its lowest 3 minima and went on from the lowest. As the cell repeats, its added Dy and Ta atoms form endless rows of sites under 4.7 Å apart. Each functional relaxed the atoms and the lattice itself, and went on downhill wherever a vibration at Γ was unstable, alone or with a strain, whose stiffness was taken from the learned potential. So only distortions with this cell's period were tried. Force constants are by central differences: along all 69 directions in PBEsol, and along the soft and polar ones (13 in r²SCAN+rVV10 and 14 in the LDA) in the others, with PBEsol's between the rest. Optical permittivities and Born charges are by perturbation theory, which VASP doesn't have for meta-GGAs. So each permittivity that is labelled r²SCAN+rVV10 has that functional's structure and forces, but PBEsol's optical part and Born charges on that structure. For fields of 1 MV/cm, the atoms are relaxed at fixed strain under the field's forces on their zero-field Born charges, with the symmetry that the field leaves. Gaps are on a finer mesh through Γ. A hybrid's is for the r²SCAN+rVV10 structure, as PBEsol's gap there plus the hybrid's change from it on a coarse mesh. The dielectric-dependent hybrid is PBE0 with its share of exact exchange set to 1 over PBEsol's mean optical permittivity there.", "definitions": "Permittivities are relative and at fixed strain, for one domain with classical ions at 0 K, and have no part from moving walls, hopping defects or carriers. a, b and c are the conventional axes of the ideal rutile structure, as this cell deforms them. Where it shears them, values along a, b and c are along the three perpendicular directions that lie nearest to them. A mean is a third of the trace. A numerical range is for every force constant being 0.1 eV/Å² stiffer or softer, and a permittivity is given as over a value where a direction that carries a dipole is too flat to resolve. The permittivity between two fields is the change in electric displacement over the change in field, each applied to the relaxed cell. An axis's soft mode is the lowest transverse vibration that gives at least a tenth of the ions' permittivity along it, or else the one that gives most. Where several give about a tenth, a slight change in the forces can change which that is. A negative frequency is an imaginary one. A polar distortion is one that allows a polarisation which the ions on their ideal sites wouldn't, and may be only a dopant's off-centring. Shifts are from the nearest ideal sites, less the anions' mean shift. Their polarisation has no part from the electrons, and includes that of the atoms that move around a dopant or vacancy, which isn't ferroelectricity. Space groups hold within 0.012 Å, and coordinations are Hoppe's effective ones. A cell's framework is the bonds of the cations on Ti's sites, up to 1.3 times each one's mean length. The cell counts as its phase while it keeps most of the ideal framework's bonds, gains few others, and keeps roughly its shape, so it may be tilted, distorted, or rebuilt around a dopant.", "known_errors": ["Against measurements, where the first method is judged by marks that were set beforehand. In these checks alone, a cell with any polar distortion counts as having a 1/ε of 0, since none of the measured crystals is ferroelectric.", "1/ε of rutile, anatase, SnO₂ and GeO₂ at room temperature, in r²SCAN+rVV10, PBEsol and the LDA: 7 values are off by a mean 27%, 31% and 21%, or with signs −23%, −31% and −19% (mark 20%). That misses.", "1/ε of rutile, titanates and BaZrO₃ under 50 K, in r²SCAN+rVV10, PBEsol and the LDA: 6 values are off by a mean 32%, 49% and 31%, or with signs −27%, −49% and −2.7% (mark 20%). That misses.", "1/ε between undoped oxides or their axes, in r²SCAN+rVV10, PBEsol and the LDA: 20 changes are off by 23%, 24% and 26% of their mean size (mark 50%); the sign is right in 20, 20 and 20 of 20 (mark 80%). That passes. Scored again afterwards, with each polar cell's own permittivity: 20 changes are off by 24%, 26% and 26% of their mean size; the sign is right in 20, 19 and 20 of 20.", "1/ε with doping or alloying, in rutile, perovskites and MgO, where Al in rutile has only a sign, in r²SCAN+rVV10, PBEsol and the LDA: 7 changes are off by 132%, 122% and 136% of their mean size (mark 50%); the sign is right in 8, 5 and 7 of 10 (mark 80%). That misses. Scored again afterwards, with each polar cell's own permittivity: 7 changes are off by 62%, 72% and 63% of their mean size; the sign is right in 8, 6 and 7 of 10.", "SrTiO₃'s permittivity between ±1 MV/cm at room temperature, from a fit that is probably extrapolated, and which of two directions in rutile a field lowers more, in r²SCAN+rVV10, PBEsol and the LDA: 1 value is off by 39%, 54% and 17%, or with signs 39%, 54% and 17% (mark 30%); the sign is right in 1, 1 and 1 of 1 (mark 100%). That misses.", "Undoped oxides' soft modes at room temperature, in r²SCAN+rVV10, PBEsol and the LDA: 11 values are off by a mean 17%, 27% and 15%, or with signs −14%, −27% and −9% (mark 15%). That misses.", "Undoped oxides' lattice constants at room temperature, in r²SCAN+rVV10, PBEsol and the LDA: 12 values are off by a mean 0.2%, 0.3% and 1.2%, or with signs −0.2%, −0.3% and −1.2% (mark 0.5%). That passes.", "Undoped oxides' optical permittivity, which for the first method is PBEsol's on its structure, in r²SCAN+rVV10, PBEsol and the LDA: 7 values are off by a mean 15%, 16% and 15%, or with signs 15%, 16% and 15% (mark 10%). That misses.", "Undoped oxides' gaps, mostly optical ones, in HSE06, the dielectric-dependent hybrid, r²SCAN+rVV10, PBEsol and the LDA: 18 values are off by a mean 8%, 6%, 29%, 42% and 40%, or with signs −2.6%, 3.0%, −29%, −42% and −40% (mark 10%); 11 changes are off by 38%, 20%, 38%, 48% and 43% of their mean size (mark 50%); the sign is right in 10, 11, 10, 9 and 10 of 11 (mark 80%). That passes.", "Undoped rutile TiO₂ is much too soft here. Its permittivity in r²SCAN+rVV10 is about 270 along a and 440 along c, against a measured 90 and 167 at room temperature, and 115 and 251 at 4 K (Samara and Peercy). So it probably turns polar too readily with strain or dopants. In PBEsol even the stress-free crystal distorts, by its vibration at (½, ½, ¼), which the real one doesn't.", "A ferroelectric cell's permittivity is that of one frozen domain. So a dopant or strain that makes it more polar can lower it here, and yet raise it at room temperature, by bringing the Curie point nearer. No such permittivity has a check against measurements.", "A finer k-mesh moved a soft mode's force constant by up to 0.1 eV/Å² in rutile, anatase and SrTiO₃, which is about 3% of a permittivity of 100, and 30% of one of 1,000. Equivalent axes can differ by as much. Four cases were repeated whole on finer meshes, which moved their gaps by under 1%.", "In the first 63 repeats in Quantum ESPRESSO, with other potentials, PBEsol's 1/ε differed by a median 3%. Soft crystals differed more: KTaO₃'s permittivity was about 330 here and 2,500 there, and BaO's 109 and 75.", "A doped cell is one arrangement, and not an average over them. So the arrangement, and the cell's shape, can decide the sign of a change, and of a trend with the share.", "The learned potential slightly favours polar forms. Of the first 135 cells that were searched again from another seed, two ended lower, by 1 and 4 meV per formula unit. "], "doubts": ["Some of these results are doubtful; see the notes after them."], "principal_static_permittivities": {"LDA": [85.3, 106, "over 130"]}, "its_share_of_the_ions'_permittivity": {"LDA": [0.12, 0.12, 0.39]}, "gap_eV": {"LDA": 2.02, "HSE06": 3.61, "dielectric-dependent hybrid": 3.44}, "dielectric-dependent_hybrid's_share_of_exact_exchange": 0.152, "space_group": {"r²SCAN+rVV10": "Cm, with a polar distortion", "PBEsol": "Cm, with a polar distortion", "LDA": "Cm, with a polar distortion"}, "a_b_c_A": {"LDA": [4.652, 4.652, 3.004]}, "angles_deg": {"LDA": [89.9, 90.1, 91.6]}, "volume_per_formula_unit_A3": {"LDA": 32.5}, "polarisation_of_the_ions'_shifts_by_formal_charges_uC_per_cm2": {"LDA": 3.1}, "changes": {"from": "rutile TiO₂, stress-free", "the gap, in eV": {"LDA": 0.18, "HSE06": 0.21, "dielectric-dependent hybrid": 0.44, "methods_agree_on_the_sign": "yes"}}, "notes_on_the_results": {"doubts": ["In r²SCAN+rVV10 and PBEsol a vibration that carries a dipole is so soft that the static permittivity along b (the most polarisable axis in PBEsol) is uncertain by more than 20%.", "In r²SCAN+rVV10, PBEsol and the LDA the cell is polar, so its permittivity may be a frozen ferroelectric's, and far from that at room temperature.", "In the LDA a vibration is so flat that the space group, and the directions of any tilts or polarisation, aren't settled."]}, "run_times": ["a search with the learned potential PET-MAD, 3 runs (24 atoms): 86 to 149 s each on 16 vCPUs (AMD EPYC).", "PBEsol relaxation in VASP, 10 runs (24 atoms): 81 to 1,231 s each on 16 vCPUs (AMD EPYC, Intel Xeon).", "PBEsol forces on displaced atoms in VASP, 14 runs (24 atoms): 713 to 1,787 s each on 16 vCPUs (AMD EPYC, Intel Xeon).", "r²SCAN+rVV10 relaxation in VASP, 3 runs (24 atoms): 322 to 1,364 s each on 16 vCPUs (AMD EPYC, Intel Xeon).", "PBEsol permittivity and Born charges by perturbation theory in VASP, 3 runs (24 atoms): 622 to 1,120 s each on 16 vCPUs (AMD EPYC, Intel Xeon).", "r²SCAN+rVV10 forces on displaced atoms in VASP, 10 runs (24 atoms): 444 to 1,238 s each on 16 vCPUs (AMD EPYC, Intel Xeon).", "r²SCAN+rVV10 relaxation under constant forces in VASP, 6 runs (24 atoms): 767 to 2,034 s each on 16 vCPUs (AMD EPYC, Intel Xeon).", "r²SCAN+rVV10 levels on a fine mesh in VASP (24 atoms): 417 s on 16 vCPUs (AMD EPYC).", "PBEsol relaxation under constant forces in VASP, 2 runs (24 atoms): 769 to 1,103 s each on 16 vCPUs (AMD EPYC).", "PBEsol levels on a fine mesh in VASP, 4 runs (24 atoms): 230 to 410 s each on 16 vCPUs (AMD EPYC, Intel Xeon).", "LDA relaxation in VASP, 3 runs (24 atoms): 120 to 612 s each on 16 vCPUs (AMD EPYC, Intel Xeon).", "LDA forces on displaced atoms in VASP, 6 runs (24 atoms): 165 to 685 s each on 16 vCPUs (AMD EPYC, Intel Xeon).", "LDA permittivity and Born charges by perturbation theory in VASP (24 atoms): 824 s on 16 vCPUs (AMD EPYC).", "LDA relaxation under constant forces in VASP, 3 runs (24 atoms): 346 to 2,995 s each on 16 vCPUs (AMD EPYC, Intel Xeon).", "LDA levels on a fine mesh in VASP (24 atoms): 314 s on 16 vCPUs (AMD EPYC).", "HSE06 single point in VASP, 3 runs (24 atoms): 1,369 to 2,272 s each on 32 vCPUs (AMD EPYC, Intel Xeon).", "dielectric-dependent hybrid single point in VASP (24 atoms): 1,050 s on 32 vCPUs (AMD EPYC).", "a search with the learned potential PET-MAD (24 atoms): 204 s on 32 vCPUs (AMD EPYC)."]}